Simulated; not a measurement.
{"molecule": "VBr3", "what": "How vanadium tribromide ionises, takes up an electron and breaks into ions, in the gas", "formula": "Br3V", "about": "Each species is calculated as one molecule in vacuum, in its lowest form found. Molecules are chosen to fill series, and some have never been made.", "series": ["The ions of MBr3, in the gas", "The ions of VX3, in the gas", "The ions of VBrₙ, in the gas", "Ions by the loss of Br from MBr3, in the gas", "Ions by the loss of X from VX3, in the gas", "Ions by the loss of Br from VBrₙ, in the gas"], "method": {"program": "PySCF 2.15.1, with density fitting. Our own code converges most of its orbitals, by direct minimisation, moves the atoms, and does some of its sums in a faster order.", "structures": "Relaxed in ωB97X-D3(BJ) and def2-TZVP (def2-SVP on C and H past 12 atoms), with core potentials beyond Kr, and with diffuse s and p functions for an anion. Differences of its forces gave the harmonic vibrations. Hirshfeld's charges and spins rest on spherical, spin-restricted Hartree–Fock atoms in their ground configurations, with fractional fillings.", "search": "A neutral's shapes, conformers and spins were searched with the learned potential OrbMol-v2, and then with DFT. Each ion was relaxed in its likely spins, first in def2-SVP, from the neutral's structure, from forms that the potential proposed and, with up to 8 atoms, from stretched and bent ones. It's the lowest form that any start reached, even if its bonds changed. Other isomers weren't searched for, and may lie lower.", "energies": "Differences of single points on those structures, with all electrons and scalar relativity (X2C), in x2c-TZVPPall with diffuse s, p and d functions (on H, x2c-TZVPall with a diffuse s). Each electronic state is the lowest found in ωB97X-D3(BJ), and the other methods start from it. Open shells are unrestricted, and so is a singlet where that was found to lower it. The main method is ωB97M-V, whose VV10 term is added after convergence, and B2GP-PLYP is a double hybrid. Each species has the spin that is lowest in ωB97M-V, unless all three other functionals put another lower. PBE0, and r²SCAN more so, tend to spread a hole or an extra electron too widely, which makes such ions too stable. An anion counts only if it holds its electron, in ωB97M-V and at its own structure, since the energy of one that doesn't depends on the basis.", "CCSD(T)": "On BHandHLYP's determinant of the same state, in x2c-QZVPPall with diffuse s to f functions (on H, x2c-TZVPPall with diffuse s and p). The empty orbitals are cut to the natural ones with fillings over about 10⁻⁴, and MP2 adds the rest. The valence is correlated, with the outer core of groups 1 to 12 and the filled d shell of groups 13 and 14. It isn't extrapolated to a complete basis.", "shared_terms": "Every method's value includes the same spin–orbit shift, from two-component X2C with Boettger's screening, in a split-valence basis, with 30% exact and 70% non-collinear Slater exchange, whose spin part is scaled where a transition metal's spin would otherwise change. In tests that scaling itself lowered a state by up to 0.14 eV (2% of an ionisation energy), and which states had it isn't recorded. The shift can also miss much of a degenerate level's lowering, which matters most in small radicals of heavy metals. Adiabatic values and thresholds are for 0 K, with the same unscaled zero-point energies. Vertical ones have none. An affinity is positive where the anion lies below the neutral.", "neutrals_whose_search_was_refined_in_PBE0-D3(BJ)_in_dft": ["VBr3", "VBr2"]}, "checks_against_measurements": ["On 24 measured vertical ionisation energies of transition metals' compounds (d⁰ and d¹⁰ halides and oxides, metallocenes and two carbonyls), ωB97M-V is off by a mean of 0.22 eV (2.3%), which passes the limit of 5% that was set beforehand, as do its trends. It had no case like this one, so this counts as unchecked.", "On 23 measured adiabatic ionisation energies of transition metals' compounds (small oxides, carbonyls, Cp compounds and three monofluorides), ωB97M-V is off by a mean of 0.22 eV (2.9%), which passes the limit of 5% that was set beforehand, as do its trends. It had no case like this one, so this counts as unchecked.", "On 36 measured adiabatic electron affinities of transition metals' compounds (mostly oxides and carbonyls, with only two halides), ωB97M-V is off by a mean of 0.20 eV (9.8%), which passes the limit of 12% that was set beforehand, as do its trends. It had no case like this one, so this counts as unchecked.", "On 14 measured vertical detachment energies (two thirds of them of metal halides' closed-shell anions), ωB97M-V is off by a mean of 0.13 eV (2.7%), but that is too few to judge. It gave no value for 1 more. Its mean signed error is -2.0%, and its largest is 0.22 eV. Its differences between related molecules are 17% off, and 5 of the 5 that are clearly not zero have the right sign. The other methods' mean errors are PBE0-D3(BJ) 11.1% on 14, r²SCAN-D4 15.0% on 14, B2GP-PLYP-D3(BJ) 5.4% on 14, CCSD(T) 1.2% on 14.", "On 16 measured thresholds of dissociative ionisation (of halomethanes, three hydrides and three carbonyls), ωB97M-V is off by a mean of 0.25 eV (2.1%), which passes the limit of 3% that was set beforehand, as do its trends. It had no case like this one, so this counts as unchecked.", "Vertical affinities and the other thresholds have no check of their own."], "check_of_the_search": "120 of these molecules, of up to 25 atoms, were drawn at random and calculated again from other starts, with twice the search. Of 63 main-group ones, 59 kept their ionisation energies and adiabatic affinity within 0.05 eV (about 0.5% of an ionisation energy), and in 1 a value changed by over 0.2 eV or only one search found the ion. Of 57 with a transition metal, 54 kept their ionisation energies and adiabatic affinity within 0.05 eV (about 0.5% of an ionisation energy), and in none a value changed by over 0.2 eV or only one search found the ion.", "check_in_a_second_code": "Psi4 1.11 repeated ωB97M-V's single points for 56 small molecules drawn at random, from its own first guess and with no search for the electronic state. Of 99 adiabatic ionisation energies and affinities, 88 agree within 0.02 eV (about 0.2% of an ionisation energy, or 1% of an affinity), and 9 differ by over 0.1 eV. In 8 of those Psi4's total energies are the higher, as they would be if it stopped in a higher state. The median difference is 0.3 meV. ", "doubts": ["Some of these results are doubtful; see the notes after them."], "ionisation": {"vertical_ionisation_energy": {"eV": {"ωB97M-V": 9.47, "PBE0-D3(BJ)": 9.12, "r²SCAN-D4": 8.63, "B2GP-PLYP-D3(BJ)": 8.45, "CCSD(T)": 8.82}, "agreement": "They agree on its sign, and span 1.02 eV (11% of ωB97M-V's).", "of_which_eV": {"spin–orbit": -0.02}}, "adiabatic_ionisation_energy": {"eV": {"ωB97M-V": 9.2, "PBE0-D3(BJ)": 8.93, "r²SCAN-D4": 8.51, "B2GP-PLYP-D3(BJ)": 8.26, "CCSD(T)": 8.64}, "agreement": "They agree on its sign, and span 0.94 eV (10% of ωB97M-V's).", "of_which_eV": {"zero-point": 0.02, "spin–orbit": -0.01}}, "the_ion's_relaxation_from_the_neutral's_structure_in_ωB97M-V_eV": -0.29, "the_orbital_that_is_emptied_in_ωB97M-V": {"percent_on": {"V 3d": 70, "Br 4p": 27}, "rms_radius_Å": 1.5, "without_that_electron_it_is_a": "doublet"}}, "attachment": {"vertical_electron_affinity": {"eV": {"ωB97M-V": 2.85, "PBE0-D3(BJ)": 2.69, "r²SCAN-D4": 2.42, "B2GP-PLYP-D3(BJ)": 2.7, "CCSD(T)": 2.67}, "agreement": "They agree on its sign, and span 0.43 eV (15% of ωB97M-V's).", "of_which_eV": {"spin–orbit": -0.01}}, "adiabatic_electron_affinity": {"eV": {"ωB97M-V": 3.33, "PBE0-D3(BJ)": 3.1, "r²SCAN-D4": 2.84, "B2GP-PLYP-D3(BJ)": 3.19, "CCSD(T)": 3.08}, "agreement": "They agree on its sign, and span 0.49 eV (15% of ωB97M-V's).", "of_which_eV": {"zero-point": 0.01, "spin–orbit": -0.01}}, "anion's_vertical_detachment_energy": {"eV": {"ωB97M-V": 3.76, "PBE0-D3(BJ)": 3.54, "r²SCAN-D4": 3.24, "B2GP-PLYP-D3(BJ)": 3.56, "CCSD(T)": 3.61}, "agreement": "They agree on its sign, and span 0.52 eV (14% of ωB97M-V's).", "of_which_eV": {"spin–orbit": -0.01}}, "the_ion's_relaxation_from_the_neutral's_structure_in_ωB97M-V_eV": -0.47, "the_extra_electron's_orbital_in_the_relaxed_anion_in_ωB97M-V": {"percent_on": {"V 3d": 88, "V 4s": 9}, "rms_radius_Å": 1.1, "without_that_electron_it_is_a": "triplet"}}, "breaking": {"a_threshold_is": "The least energy that an electron has to bring, for two parts at rest in their lowest forms. An ion can appear later than that, since no barrier or rate of breaking is calculated, and attachment happens only at the molecule's resonances, which aren't calculated either. A negative threshold means that the step gives out energy. To break a bond into neutrals or an ion pair, an electron usually has to excite the molecule first, which can take several eV more than the energy given. Only the breaks that are listed were calculated, and another, such as one within a ligand or the loss of H2 or HX, may need less.", "breaks": [{"parts": [{"species": "VBr2", "name": "vanadium dibromide", "spins": {"VBr2": "quartet", "VBr2⁺": "triplet", "VBr2⁻": "quintet"}, "in_ωB97M-V_eV": {"adiabatic ionisation energy": 9.02, "adiabatic electron affinity": 1.78}}, {"species": "Br", "name": "bromine atom", "spins": {"Br": "doublet", "Br⁺": "triplet", "Br⁻": "singlet"}, "in_ωB97M-V_eV": {"adiabatic ionisation energy": 11.71, "adiabatic electron affinity": 3.23}}], "thresholds": [{"bond dissociation energy at 0 K": "VBr3 → VBr2 + Br", "eV": {"ωB97M-V": 2.64, "PBE0-D3(BJ)": 2.86, "r²SCAN-D4": 3.15, "B2GP-PLYP-D3(BJ)": 2.77, "CCSD(T)": 2.85}, "agreement": "They agree on its sign, and span 0.51 eV (19% of ωB97M-V's).", "of_which_eV": {"zero-point": -0.03, "spin–orbit": -0.15}}, {"dissociative ionisation": "e⁻ + VBr3 → VBr2⁺ + Br + 2 e⁻", "eV": {"ωB97M-V": 11.66, "PBE0-D3(BJ)": 11.69, "r²SCAN-D4": 11.72, "B2GP-PLYP-D3(BJ)": 11.61, "CCSD(T)": 11.7}, "agreement": "They agree on its sign, and span 0.11 eV (1% of ωB97M-V's).", "of_which_eV": {"zero-point": -0.02, "spin–orbit": -0.16}, "dissociation_energy_of_VBr3⁺_into_these_in_ωB97M-V_eV": 2.46}, {"dissociative ionisation": "e⁻ + VBr3 → VBr2 + Br⁺ + 2 e⁻", "eV": {"ωB97M-V": 14.35, "PBE0-D3(BJ)": 14.61, "r²SCAN-D4": 14.96, "B2GP-PLYP-D3(BJ)": 14.45, "CCSD(T)": 14.52}, "agreement": "They agree on its sign, and span 0.61 eV (4% of ωB97M-V's).", "of_which_eV": {"zero-point": -0.03, "spin–orbit": -0.2}, "dissociation_energy_of_VBr3⁺_into_these_in_ωB97M-V_eV": 5.15}, {"dissociative attachment": "e⁻ + VBr3 → VBr2⁻ + Br", "eV": {"ωB97M-V": 0.86, "PBE0-D3(BJ)": 1.04, "r²SCAN-D4": 1.4, "B2GP-PLYP-D3(BJ)": 1.02, "CCSD(T)": 1.2}, "agreement": "They agree on its sign, and span 0.54 eV (63% of ωB97M-V's).", "of_which_eV": {"zero-point": -0.04, "spin–orbit": -0.16}, "dissociation_energy_of_VBr3⁻_into_these_in_ωB97M-V_eV": 4.2}, {"dissociative attachment": "e⁻ + VBr3 → VBr2 + Br⁻", "eV": {"ωB97M-V": -0.59, "PBE0-D3(BJ)": -0.4, "r²SCAN-D4": -0.18, "B2GP-PLYP-D3(BJ)": -0.46, "CCSD(T)": -0.42}, "agreement": "They agree on its sign, and span 0.41 eV (69% of ωB97M-V's).", "of_which_eV": {"zero-point": -0.03, "spin–orbit": 0.01}, "dissociation_energy_of_VBr3⁻_into_these_in_ωB97M-V_eV": 2.75}, {"ion pair": "e⁻ + VBr3 → VBr2⁺ + Br⁻ + e⁻", "eV": {"ωB97M-V": 8.43, "PBE0-D3(BJ)": 8.43, "r²SCAN-D4": 8.4, "B2GP-PLYP-D3(BJ)": 8.37, "CCSD(T)": 8.44}, "agreement": "They agree on its sign, and span 0.07 eV (1% of ωB97M-V's).", "of_which_eV": {"zero-point": -0.02, "spin–orbit": 0.0}}]}], "notes": ["In ωB97M-V the lowest dissociative ionisation here is e⁻ + VBr3 → VBr2⁺ + Br + 2 e⁻, at 11.66 eV. It's the lowest in the other methods too.", "In ωB97M-V the lowest dissociative attachment here is e⁻ + VBr3 → VBr2 + Br⁻, at -0.59 eV. It's the lowest in the other methods too."]}, "structures": [{"species": "VBr3", "spin": "triplet", "⟨S²⟩_in_ωB97M-V": 2.02, "spins_relaxed": ["singlet", "triplet"], "electronic_energies_of_other_low_spins_over_this_one_eV": {"singlet": {"ωB97M-V": 0.41, "PBE0-D3(BJ)": 0.41, "r²SCAN-D4": 0.37, "B2GP-PLYP-D3(BJ)": 0.32, "note": "This is a mixture of spins (⟨S²⟩ is 0.94 in ωB97M-V), so the pure singlet's gap may differ much. It's probably about twice as large."}}, "in_ωB97X-D3(BJ)": {"parts": [{"part": "V", "count": 1, "Hirshfeld_charge_e": 0.37, "Hirshfeld_spin": 1.95}, {"part": "Br", "count": 2, "distances_Å": {"V–Br": 2.3}, "Hirshfeld_charge_e": -0.13, "Hirshfeld_spin": 0.03}, {"part": "Br", "count": 1, "distances_Å": {"V–Br": 2.292}, "Hirshfeld_charge_e": -0.11, "Hirshfeld_spin": 0.0}], "angles_degrees": {"Br–V–Br": [117, 122]}, "zero_point_energy_eV": 0.074, "harmonic_wavenumbers_cm⁻¹": "56 61 74 221 367 410", "atoms_Å": "V 0.000 0.000 0.000; Br 1.129 -1.296 -1.529; Br 0.075 2.278 -0.313; Br -1.135 -0.935 1.759"}}, {"species": "VBr3⁺", "spin": "doublet", "⟨S²⟩_in_ωB97M-V": 0.78, "spins_relaxed": ["doublet", "quartet"], "starts_relaxed": {"by the learned potential": 36, "by DFT": 9}, "in_ωB97X-D3(BJ)": {"parts": [{"part": "V", "count": 1, "Hirshfeld_charge_e": 0.49, "Hirshfeld_spin": 1.18}, {"part": "Br", "count": 3, "distances_Å": {"V–Br": 2.193}, "Hirshfeld_charge_e": 0.17, "Hirshfeld_spin": -0.06}], "angles_degrees": {"Br–V–Br": [119]}, "zero_point_energy_eV": 0.089, "harmonic_wavenumbers_cm⁻¹": "28 78 79 282 486 486", "atoms_Å": "V 0.000 0.000 0.000; Br 1.217 -1.270 -1.310; Br 0.245 2.176 -0.107; Br -0.906 -0.880 1.793"}}, {"species": "VBr3⁻", "spin": "quartet", "⟨S²⟩_in_ωB97M-V": 3.76, "spins_relaxed": ["doublet", "quartet"], "starts_relaxed": {"by the learned potential": 22, "by DFT": 13}, "in_ωB97X-D3(BJ)": {"parts": [{"part": "V", "count": 1, "Hirshfeld_charge_e": 0.14, "Hirshfeld_spin": 2.82}, {"part": "Br", "count": 3, "distances_Å": {"V–Br": 2.449}, "Hirshfeld_charge_e": -0.38, "Hirshfeld_spin": 0.06}], "angles_degrees": {"Br–V–Br": [118]}, "zero_point_energy_eV": 0.061, "harmonic_wavenumbers_cm⁻¹": "49 50 89 187 307 308", "atoms_Å": "V 0.000 0.000 0.000; Br -0.201 -1.610 1.835; Br 2.172 0.225 -1.110; Br -2.017 0.568 -1.267"}}], "notes_on_the_results": {"doubts": ["ωB97M-V is 0.64 eV from CCSD(T) for the vertical ionisation energy (and over 0.35 eV for the adiabatic ionisation energy), so the main value is unsure.", "CCSD(T) is unsure, since its triples move it by 1.05 eV for the vertical ionisation energy (and over 0.6 eV for the adiabatic ionisation energy and 1 threshold).", "In B2GP-PLYP-D3(BJ), VBr3 slid away from the electronic state that it started in.", "In the reference determinant of B2GP-PLYP-D3(BJ), VBr3⁺ at the neutral's structure is a mixture of spins (⟨S²⟩ is 0.91, against 0.75 for a pure doublet), which makes B2GP-PLYP-D3(BJ) less sure."]}, "run_times": ["ωB97X-D3(BJ) relaxations of a neutral species, with its vibrations, and its single points in four functionals and with spin–orbit coupling, and its ions at that structure, its Hartree–Fock orbitals and its dipole in small fields, in PySCF, 3 runs (1 to 4 atoms): 18 to 2,724 s each on 4 vCPUs (AMD EPYC).", "CCSD(T) in a quadruple-zeta basis, in PySCF, 6 runs (4 atoms): 396 to 850 s each on 16 vCPUs (AMD EPYC).", "search over the ions' shapes, conformers and spins, with the learned potential OrbMol-v2, 2 runs (3 to 4 atoms): 18 to 19 s each on 4 vCPUs (AMD EPYC).", "ωB97X-D3(BJ) relaxations of a cation, with its vibrations, and its single points in four functionals and with spin–orbit coupling, in PySCF, 3 runs (1 to 4 atoms): 17 to 1,814 s each on 4 vCPUs (AMD EPYC).", "ωB97X-D3(BJ) relaxations of an anion, with its vibrations, and its single points in four functionals and with spin–orbit coupling, in PySCF, 3 runs (1 to 4 atoms): 22 to 3,067 s each on 4 vCPUs (AMD EPYC).", "CCSD(T) in a quadruple-zeta basis, in PySCF, 6 runs (3 atoms): 170 to 416 s each on 8 vCPUs (AMD EPYC).", "CCSD(T) in a quadruple-zeta basis, in PySCF, 3 runs (1 atoms): 13 to 16 s each on 4 vCPUs (AMD EPYC)."]}